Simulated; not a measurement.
{"formula": "Ba3Mg2Au4Zn2", "space_group": "P-3m1", "property": "Bader charges", "method": {"name": "r²SCAN, with Bader's analysis of the density", "program": "our DFT code", "known_error": "In our tests on over 100 crystals, our DFT code's and VASP's mean charges of an element differed by 0.01 e in the median, and by about 0.3 e at most, in perchlorates, where our DFT code's match a calculation with all the electrons."}, "notes": ["Sites are numbered by element in the order of the structure's list, and are given only where an element's atoms differ by 0.05 e or more.", "A Bader charge is not an oxidation state: in a salt it's usually smaller, and in an alloy it also counts how the atoms share the space.", "Our own script averages the atoms' charges, and gives any maximum of the density on a bond between two like atoms of a non-metal or metalloid to those atoms.", "Electrons between the atoms, as in an electride, count as an atom's unless the density has a maximum there.", "The values leave out spin–orbit coupling."], "values": {"mean_charges_e": {"Ba": 1.27, "Mg": 1.41, "Au": -1.63, "Zn": -0.06}, "charges_of_unlike_sites_e": {"Au1": -1.18, "Au2": -2.07}, "mean_basin_volumes_Å3": {"Ba": 28.4, "Mg": 9.3, "Au": 40.3, "Zn": 21.7}}, "structure": {"cell": {"a": 4.6, "c": 16.833}, "sites": [["Ba", "1a", 0, 0, 0], ["Ba", "2c", 0, 0, 0.2719], ["Mg", "2d", "1/3", "2/3", 0.4425], ["Au", "2d", "1/3", "2/3", 0.1349], ["Au", "2d", "1/3", "2/3", 0.6033], ["Zn", "2d", "1/3", "2/3", 0.8645]], "relaxed_in": "r²SCAN", "starting_structure": "a calculated one from the Alexandria database"}, "ground_state": {"method": "r²SCAN", "program": "our DFT code", "energy_above_hull_meV_per_atom": 49, "magnetic_order": "none"}, "run_times": {"this_property": ["Our DFT code, r²SCAN single point with Bader charges (11 atoms, 363 k-points): 31 s on 4 vCPUs (AMD EPYC)."]}}